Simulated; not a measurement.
{"formula": "K2MnCl6", "space_group": "Fm-3m", "property": "dielectric response", "method": {"name": "r²SCAN+U (U = 1.7 eV on Mn) finite displacements for the vibrations and the Born charges, by forces and Berry phases, and HSE06 perturbation theory for the electronic permittivity, at 0 K, in its magnetic order and averaged over that order's domains", "program": "dft", "known_error": "In our tests of this method on magnetic insulators in which HSE06 gave a value, most of them with a U, the electronic permittivity was typically 5% from the measured one (12 crystals, whose mean errors reached 10%), and the static one typically 7% (15, many measured at room temperature, whose mean errors reached 21%)."}, "notes": ["Perturbation theory here doesn't take r²SCAN with spin, so the electronic permittivity is HSE06's, on the same structure.", "The indices and the reflectance, at normal incidence, hold well below the gap and above the vibrations, and the polarisability is by Clausius and Mossotti's relation.", "Tensors have x along a and y in the plane of a and b, and a Born tensor is that of the atom at its site's listed position, with a row for each direction of the field.", "The listed frequencies are harmonic, at Γ and transverse, with each degenerate set given once. Stability away from Γ wasn't calculated.", "The remaining notes are on the crystal's structure and ground state.", "In our tests on five chlorides and bromides, the gap in r²SCAN with a U was up to 1.5 eV too narrow.", "r²SCAN+U can choose the wrong magnetic order, or give one to a crystal that really has none."], "caution": "Some of these results are doubtful; see the notes after them.", "structure": {"cell": {"a": 9.711}, "sites": [["K", "8c", 0.25, 0.25, 0.25], ["Mn", "4a", 0, 0, 0], ["Cl", "24e", 0.2359, 0, 0]], "relaxed_in": "r²SCAN+U (U = 1.7 eV on Mn)", "starting_structure": "a measured one from the Crystallography Open Database"}, "values": {"static_permittivity": 7.24, "electronic_permittivity": 3.35, "ionic_permittivity": 3.89, "refractive_index": 1.83, "principal_refractive_indices": [1.83, 1.83, 1.83], "birefringence": 0.0, "reflectance_below_the_gap": 0.086, "electronic_polarisability_Å3_per_formula_unit": 24.0, "static_permittivity_tensor": [[7.24, 0, 0], [0, 7.24, 0], [0, 0, 7.24]], "electronic_permittivity_tensor": [[3.35, 0, 0], [0, 3.35, 0], [0, 0, 3.35]], "born_charges_e": [{"site": "K", "mean": 1.23}, {"site": "Mn", "mean": 2.25}, {"site": "Cl", "mean": -0.78, "tensor": [[-1.59, 0, 0], [0, -0.38, 0], [0, 0, -0.38]]}], "infrared_active_frequencies_cm-1": [78, 203, 352], "permittivity_that_each_adds": [3.5, 0.0, 0.4], "other_optical_frequencies_cm-1": [16, 77, 127, 183, 241, 298], "highest_polar_longitudinal_frequency_cm-1": 373}, "ground_state": {"method": "r²SCAN+U", "program": "dft", "energy_above_hull_meV_per_atom": 0, "magnetic_order": "antiferromagnetic"}, "notes_on_the_results": {"notes": ["Of the 3.89 that the ions add to the mean permittivity, 3.50 comes from the vibration at 78 cm⁻¹ (kinetic energy 77% K and 17% Cl) and 0.40 from that at 352 cm⁻¹ (60% Mn and 40% Cl). The polar vibrations' mean frequency, weighted by what each adds and taken over inverse squares, is 82 cm⁻¹.", "The lowest optical vibration's kinetic energy is 100% Cl, and the highest one's 60% Mn and 40% Cl.", "The lowest frequency is too near zero to tell whether the crystal would distort, since for such a vibration a real one under 20 cm⁻¹ can't be told from an imaginary one.", "Where the gap without exact exchange is narrow or closed, as it is here, HSE06's electronic permittivity can be far off.", "The structure's symmetry forbids piezoelectricity.", "For comparison, the crystal was relaxed again and calculated wholly in PBEsol, with a U of 3.9 eV on Mn. Its volume there is 2.5% smaller. Its gap on the k-mesh is then 0.66 eV. That gives a mean electronic permittivity of 4.21 and a static one of 8.92, with the lowest vibration at 9 cm⁻¹. That relaxation, and any run in PBEsol with phonons or Berry phases, count in this record's times, but not in its values."]}, "run_times": {"this_property": ["r²SCAN+U finite-difference Γ-point phonons with their ground state (18 atoms, 64 k-points, spin-polarised): 83 s on 16 vCPUs (AMD EPYC).", "r²SCAN+U single point with Berry-phase polarisation, 11 runs (18 atoms, 144 k-points, spin-polarised): 7 to 68 s each on 16 vCPUs, summing to 4.8 min.", "HSE06 single point (18 atoms, 36 k-points, spin-polarised): 49 s on 16 vCPUs (Intel Xeon).", "HSE06 DFPT permittivity and Born charges with their ground state (18 atoms, 36 k-points, further k-points of its own for the field's response, spin-polarised): 9.2 min on 32 vCPUs (Intel Xeon).", "PBEsol+U single point, 3 runs (18 atoms, spin-polarised): from 16 s (36 k-points) to 28 s (128 k-points) on 4 vCPUs (AMD EPYC), summing to 65 s.", "PBEsol+U relaxation (18 atoms, 36 k-points, spin-polarised, 5 steps): 9 s on 16 vCPUs (AMD EPYC).", "PBEsol+U single point with band energies (18 atoms, 96 k-points, bands at 39 k-points, spin-polarised): 12 s on 16 vCPUs (AMD EPYC).", "PBEsol+U single point with band energies (18 atoms, 96 k-points, bands at 6 k-points, spin-polarised): 26 s on 4 vCPUs (AMD EPYC).", "PBEsol+U DFPT Γ-point phonons, permittivity and Born charges with their ground state (18 atoms, 96 k-points, further k-points of its own for the field's response, spin-polarised): 2.2 min on 16 vCPUs (AMD EPYC).", "Together these used 7.6 vCPU-hours."]}}